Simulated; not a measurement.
{"formula": "BaTi2O5", "space_group": "C2/m", "property": "Bader charges", "method": {"name": "r²SCAN, with Bader's analysis of the density", "program": "our DFT code", "known_error": "In our tests on over 100 crystals, our DFT code's and VASP's mean charges of an element differed by 0.01 e in the median, and by about 0.3 e at most, in perchlorates, where our DFT code's match a calculation with all the electrons."}, "notes": ["Sites are numbered by element in the order of the structure's list, and are given only where an element's atoms differ by 0.05 e or more.", "A Bader charge is not an oxidation state: in a salt it's usually smaller, and in an alloy it also counts how the atoms share the space.", "Our own script averages the atoms' charges, and gives any maximum of the density on a bond between two like atoms of a non-metal or metalloid to those atoms.", "The remaining notes are on the crystal's structure and ground state.", "A measured crystal that otherwise matches it is reported with a distortion to a lower symmetry, which the calculated one lacks.", "A real form can lie above another if it is made at high pressure or temperature. DFT can also misrank two forms, as r²SCAN puts rutile above anatase, and hcp Co above bcc.", "The gap in r²SCAN is typically 20 to 30% too narrow, by our tests."], "caution": "The crystal's structure or ground state is in some doubt; see the notes after the results.", "values": {"mean_charges_e": {"Ba": 1.63, "Ti": 2.3, "O": -1.24}, "charges_of_unlike_sites_e": {"Ti1": 2.31, "Ti2": 2.26, "Ti3": 2.32, "O1": -1.27, "O2": -1.24, "O3": -1.3, "O4": -1.3, "O5": -1.15, "O6": -1.19, "O7": -1.24, "O8": -1.28}, "mean_basin_volumes_Å3": {"Ba": 21.8, "Ti": 7.1, "O": 13.2}}, "structure": {"cell": {"a": 16.939, "b": 3.885, "c": 9.524, "beta": 103.04}, "sites": [["Ba", "2a", 0, 0, 0], ["Ba", "4i", 0.1312, 0, 0.4843], ["Ti", "4i", 0.2945, 0, 0.1268], ["Ti", "4i", 0.333, 0, 0.8031], ["Ti", "4i", 0.4617, 0, 0.2907], ["O", "2d", 0, 0.5, 0.5], ["O", "4i", 0.0344, 0, 0.7085], ["O", "4i", 0.1756, 0, 0.1619], ["O", "4i", 0.2353, 0, 0.8995], ["O", "4i", 0.2887, 0, 0.622], ["O", "4i", 0.3479, 0, 0.3133], ["O", "4i", 0.3923, 0, 0.0747], ["O", "4i", 0.4417, 0, 0.7882]], "relaxed_in": "r²SCAN", "starting_structure": "a calculated one from the Materials Project"}, "ground_state": {"method": "r²SCAN", "program": "our DFT code", "energy_above_hull_meV_per_atom": 8, "magnetic_order": "none"}, "notes_on_the_results": {"notes": ["The remaining notes are on the crystal's structure and ground state.", "Another structure of this formula, one from the Materials Project in space group Pnma, lies 6 meV per atom below the crystal."]}, "run_times": {"this_property": ["Our DFT code, r²SCAN single point with Bader charges (24 atoms, 144 k-points): 11 s on 16 vCPUs (AMD EPYC)."]}}